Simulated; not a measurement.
{"formula": "SrMn2Sb2", "space_group": "P-3m1", "property": "orbital make-up of the electronic states", "method": {"name": "r²SCAN+rVV10, with Löwdin's projections of the states", "program": "our DFT code", "known_error": "In our tests on 61 crystals, our DFT code and VASP agreed within 0.05 eV on a centre and 1 point on a share nine times in ten, but another choice of orbitals often changes a share by 10 to 60% of itself, and typically moves a centre by 0.1 eV, or by 0.3 for an early metal's d and 0.7 for a metal's p."}, "notes": ["Our DFT code projects the states on free atoms' orbitals, made orthogonal by Löwdin's method, and our own script averages over energy, so counts and shares are approximate.", "A shell's centre is the mean energy of the middle 80% of its filled states, over all its element's atoms, and its marks are the means around their 10% and 90% points. Its count includes its share of the bonds, so a formally empty shell has one too.", "Energies are from the valence-band top, and states are counted down to −12 eV, or −17 for Sb 5s and Sb 5p. A shell may have gaps between its marks, so its centre is a mean and needn't be a level. Weight in a distant band can pull a mark far out, and the centre too.", "The shares of the highest filled and the lowest empty state are means over any states that are degenerate with them. Those within 0.3 eV can differ, since a flatter band nearby can outweigh that state.", "The rest of the states lies in shells that aren't named, such as most elements' outer s, or in no orbital, as between the atoms. Most metals' empty p shells aren't projected on, so their neighbours' counts and shares take in part of that weight.", "The empty d shell of Sr is projected on for the shares, and not for the counts.", "The d shell of Sr is wide enough to take in part of the neighbours' states, so its weight in the filled states can be too high.", "These states are calculated without spin–orbit coupling, which would split Sb 5p.", "The remaining notes are on the crystal's structure and ground state.", "Without a U, the gap in r²SCAN+rVV10 of a compound with moments on an open d shell can be several times too narrow.", "With spin–orbit coupling a gap in r²SCAN+rVV10 is usually too narrow, so it needn't be nearer the real one than the gap without.", "r²SCAN+rVV10 can choose the wrong magnetic order, or give one to a crystal that really has none."], "structure": {"cell": {"a": 4.563, "c": 7.708}, "sites": [["Sr", "1a", 0, 0, 0], ["Mn", "2d", "1/3", "2/3", 0.3828], ["Sb", "2d", "1/3", "2/3", 0.7342]], "relaxed_in": "r²SCAN+rVV10", "starting_structure": "a calculated one from the Materials Project"}, "values": {"filled_shells": {"Mn 3d": {"electrons_per_atom": 5.4, "centre_eV": -3.72, "lower_mark_eV": -4.5, "upper_mark_eV": -1.8}, "Sb 5s": {"electrons_per_atom": 1.7, "centre_eV": -9.6, "lower_mark_eV": -10.1, "upper_mark_eV": -7.1}, "Sb 5p": {"electrons_per_atom": 4.6, "centre_eV": -2.62, "lower_mark_eV": -4.5, "upper_mark_eV": -1.2}}, "shares_within_0.3_eV_of_the_valence_band_top_percent": {"Sb 5p": 58, "Mn 3d": 29, "Sr 4d": 8, "the rest": 4}, "shares_within_0.3_eV_of_the_conduction_band_bottom_percent": {"Mn 3d": 53, "Sr 4d": 30, "Sb 5p": 2, "the rest": 15}, "shares_of_the_highest_filled_state_percent": {"Sb 5p": 59, "Mn 3d": 33, "Sr 4d": 5, "the rest": 3}, "shares_of_the_lowest_empty_state_percent": {"Mn 3d": 47, "Sr 4d": 37, "Sb 5p": 2, "the rest": 14}}, "ground_state": {"method": "r²SCAN+rVV10", "program": "our DFT code", "energy_above_hull_meV_per_atom": 0, "magnetic_order": "antiferromagnetic"}, "run_times": {"this_property": ["Our DFT code, r²SCAN+rVV10 single point with density of states, 2 runs (5 atoms, 256 k-points, 1,568-point k-mesh for the density of states, spin-polarised): 33 to 37 s each on 16 vCPUs (AMD EPYC).", "Of these, the runs added for the analysis of the shells (methods run: r²SCAN+rVV10) used 8.8 vCPU-minutes.", "Of these, the runs added for the analysis of the band edges (methods run: r²SCAN+rVV10) used 9.9 vCPU-minutes.", "A calculation may also rest on runs that weren't added for it."]}}